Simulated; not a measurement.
{"formula": "La7Ga3N2", "space_group": "Cmmm", "property": "optical response and colour of a metal", "method": {"name": "r²SCAN", "program": "dft", "known_error": "In our tests on 21 metals, its reflectance near 633 nm missed the measured one by 4 percentage points in the median, but by 19 to 28 in copper, TiN and AuAl₂, and in an earlier test by 38 in VN."}, "notes": ["The spectrum is that of independent particles, without local fields or spin–orbit coupling. The free electrons' damping isn't calculated, but taken as 0.1 eV. The transitions between bands are smeared by 0.1 eV, and their lifetimes, which would smooth peaks and dips, are left out.", "A reflectance is a flat surface's at normal incidence, and the colour is that of its mirror reflection in daylight. They and ε are means over polarisations. The film is free-standing and has that mean ε, and the sunlight is AM1.5G. The sphere is far smaller than the wavelength, and a value for a range is a mean over photon energy.", "r²SCAN misplaces the f levels of La, so the transitions from or to them are unreliable.", "The lowest plasmon is taken as the first energy at which ε₁ rises through zero with an ε₂ under 2, or under 5 if that zero is sharp. The strongest peak of energy loss can lie far higher. Over 8 eV ε₁ often grazes zero, so the plasmon can be many eV wide, and another zero could have counted. Its energy hasn't been tested against measurement."], "structure": {"cell": {"a": 5.117, "b": 24.855, "c": 4.945}, "sites": [["La", "2a", 0, 0, 0], ["La", "4i", 0, 0.2044, 0], ["La", "4i", 0, 0.3964, 0], ["La", "4j", 0, 0.0977, 0.5], ["Ga", "2c", 0.5, 0, 0.5], ["Ga", "4j", 0, 0.308, 0.5], ["N", "4i", 0, 0.1043, 0]], "relaxed_in": "r²SCAN", "starting_structure": "a calculated one from the Alexandria database"}, "values": {"unscreened_plasma_energy_of_free_electrons_eV": 2.55, "polarisation_of_plasmon_and_onset": "none, as they are those of the mean ε", "lowest_plasmon_eV": 11.4, "interband_onset_eV": null, "reflectance_percent": {"450 nm": 50, "550 nm": 56, "633 nm": 58, "650 nm": 58}, "permittivity_at_633_nm": {"ε1": -4.6, "ε2": 19}, "interband_ε2": {"0.5 eV": 45, "0.75 eV": 36, "1 eV": 31, "1.25 eV": 36, "1.5 eV": 29, "2 eV": 19, "3 eV": 8.6, "5 eV": 7.5}, "plasmonic_quality_−ε1/ε2_at_633_nm": 0.24, "colour_CIELAB": {"L*": 80, "a*": 0, "b*": 6, "C*": 6}, "sunlight_absorbed_by_an_opaque_piece_percent": 43, "daylight_through_a_10_nm_film_percent": 29, "width_of_hyperbolic_range_eV": 0.0, "absorption_of_a_small_sphere_in_water_um2_per_um3": {"400 to 700 nm": 22, "700 to 1350 nm": 4.8}, "mean_interband_ε2_from_800_to_2500_nm": 34}, "ground_state": {"method": "r²SCAN", "program": "dft", "energy_above_hull_meV_per_atom": 65, "magnetic_order": "none"}, "notes_on_the_results": {"notes": ["The free electrons' plasma energy is 2.55 eV (2.6 along a, 2.5 along b and 2.5 along c). The mean ε₁ first rises through zero at 0.55 eV, but with an ε₂ of 44 that is too damped to count as a plasmon. The lowest zero that is sharp, or has little loss, is the plasmon at 11.40 eV.", "The mean ε₂ of the transitions between bands is already over 1 at 0.3 eV, the lowest energy that is looked at, so no onset is given. A clear window, in which it stays under 1 just above the plasmon, is looked for only where the plasmon lies under 5 eV.", "The absorption of a small sphere of it in water has no strong, clear peak between 0.5 and 5 eV, but rises to 70 μm² per μm³ by 5 eV. The sphere's plasmon needs ε₁ near −3.5 and a small ε₂.", "From 4.07 eV to 4.77 eV, ε₁ is negative for one polarisation and positive for another, and that is the widest of several such stretches. But to count as hyperbolic it has to be larger in size than ε₂ in both, and no such range is 0.05 eV wide. Within that stretch it comes nearest at 4.52 eV, where ε is −0.75 + 7.2i along a, 0.88 + 7.7i along b and 0.21 + 8.6i along c."]}, "run_times": {"this_property": ["r²SCAN single point with independent-particle optics (12 atoms, 243 k-points, 236 bands, k·p interpolation between the k-points): 4.0 min on 4 vCPUs (AMD EPYC)."]}}